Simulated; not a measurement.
{"material": "amorphous SiO₂/largely crystalline HfO₂ with an oxide layer of 50% Gd and 50% P", "family": "dipole layers between amorphous silica and largely crystalline hafnia", "design": {"dopant": "P", "codopant": "Gd", "share": 50}, "added_cations_1e14_per_cm2": {"Gd": 3.63, "P": 3.63}, "method": "Learned potentials made this structure. NEP89 quenched the two films, and PET-MAD relaxed them, and then, with every mass set to 25 u, melted the middle of the stack at 5000 K, held it at 3200 K for 4.5 ps, cooled it to 1400 K in 9 ps and then to 100 K, and relaxed it. r²SCAN in VASP at 420 eV (PAW, Γ point, dipole correction) then relaxed it for up to 12 steps, towards 0.12 eV/Å. Atoms tagged 0 stayed where the potentials put them, and those tagged 2 moved as one body. A threshold shift is the vacuum step of a blank, which is the same stack with a layer of HfO₂, less this stack's. The learned potential is poor for open 4f shells, so it melted Y in place of Gd, and only the DFT relaxation tells the two apart. There Gd is trivalent, with its 4f electrons held in the core, so their levels are left out of the gap. In trials with P alone, no chain of bonds joined the silica to the hafnia in 3 of 16 cells. The shift of such a cell is that of two separate faces with the oxide between them, and not of a bonded gate stack. Our DFT code has no PAW file of Eu, Gd or Yb with 4f in the core, so VASP calculated these cells. The undoped ones are our DFT code's.", "check_against_measurements": "This method missed its check: for six elements, differences between mean shifts were 0.32 V off, where 0.25 was allowed and predicting no change gives 0.44. That supports a large change's direction, and not its size. The other quantities are unchecked. Measured with Gd alone, in other stacks: about −0.35 V from a cap of unknown dose, though +0.11 V without the gate's silicon overlayer (Caraveo-Frescas et al., Applied Physics Letters, 2012). No measured shift was compared for P.", "limits": "There is no silicon channel, gate metal or fixed charge, and the layer was put at the interface by hand. The potentials have no explicit long-range electrostatics. PET-MAD's energies favour large dipoles more than r²SCAN's do, so it probably exaggerates differences between layers. The slab's free faces can set its gap. The melt's height is fixed by an assumed volume for each oxide, which the added thickness mostly repeats.", "note": "This is one small glass. Its step scatters from glass to glass by 0.6 to 1.2 V, depending on the layer, so only the mean of many is a prediction. A state's shares are of its weight inside VASP's PAW spheres, and another division would give other shares.", "zero_of_the_shifts": "The blank only adds HfO₂ to HfO₂, which should shift nothing, yet its vacuum step lies 0.26 ± 0.05 V from that of the stack with no layer, for an unknown cause. So the zero of these shifts is unsure by about that much, and those from the blank were mostly more negative than the measured ones.", "threshold_shift_of_all_cells_V": {"mean": -0.364, "standard_error": 0.089, "cells": 127, "mean_from_the_stack_with_no_layer": -0.092}, "r2SCAN": {"vacuum_step_hafnia_less_silica_eV": -3.112, "slab_gap_eV": 2.354, "highest_filled_state_shares": {"O": 0.98, "Si": 0.02, "Hf": 0.0, "Gd": 0.0, "P": 0.0}, "lowest_empty_state_shares": {"O": 0.14, "Si": 0.0, "Hf": 0.86, "Gd": 0.0, "P": 0.0}, "threshold_shift_V": 1.694, "largest_force_left_eV_per_angstrom": 0.088, "dopants": {"Gd": {"effective_coordination_number": 4.95, "oxygen_bond_angstrom": 2.274, "share_of_its_oxygens_on_Si": 0.11, "share_of_its_oxygens_on_Hf": 0.67}, "P": {"effective_coordination_number": 3.93, "oxygen_bond_angstrom": 1.536, "share_of_its_oxygens_on_Si": 0.27, "share_of_its_oxygens_on_Hf": 0.47}}, "Si_O_Si_bridges": 44, "oxygens_on_one_Si": 9, "O_O_bonds": 0}, "structure_from_the_learned_potentials": {"cell_angstrom": [10.5, 10.5, 30.0], "elements": "O O O O O O Si O O O O O Si Si O O Si O O Si O O Si Si O O O Si O Si Si O O O O O Si O O O Si O O Si Si Si O Si Si Si Si Si O O Si Si O O O O O Si O O Si O O O O O O O Hf O Hf Hf O Hf Hf Hf O Hf O O O O O O O Hf Hf O Hf Hf O O O O Hf O O O Hf O O O O Hf O O O O O Hf O O O Hf Hf Hf O Hf O O O Hf Hf O O O O O O O O O O Hf Hf O O O Hf O Gd O O P O O O O O O O O P O O P Gd Gd O O P O Gd O", "tags": "110111010000111101000011111101010110011010100010111110011111100110000001211121212222122121212111212211212112111221112111122221221122122221211122111111111111111111111111", "positions_angstrom": [[0.44, 4.914, 13.58], [1.071, 10.093, 11.181], [5.738, 10.232, 6.336], [1.972, 5.661, 11.021], [0.684, 7.299, 9.565], [3.587, 0.07, 10.772], [6.43, 6.566, 7.564], [6.648, 7.94, 10.459], [1.25, 0.537, 7.449], [0.655, 1.933, 5.329], [3.642, 8.702, 6.774], [6.142, 5.999, 9.086], [2.812, 2.634, 13.458], [5.206, 6.962, 10.196], [10.05, 1.387, 9.148], [2.861, 9.183, 12.974], [0.728, 7.141, 7.965], [2.295, 1.937, 9.44], [9.621, 7.134, 5.418], [8.644, 1.46, 8.303], [10.139, 5.967, 7.722], [3.02, 0.403, 5.656], [3.315, 5.358, 11.888], [8.4, 10.075, 13.732], [4.889, 8.075, 14.19], [8.2, 1.206, 13.62], [6.728, 0.145, 10.586], [0.677, 6.569, 10.979], [0.461, 9.756, 5.223], [3.896, 7.915, 12.904], [0.999, 1.764, 8.486], [4.648, 5.538, 11.018], [2.16, 6.698, 7.313], [7.351, 9.321, 12.734], [5.006, 2.08, 9.908], [4.944, 6.432, 6.85], [1.363, 0.512, 5.832], [7.617, 2.295, 9.271], [6.764, 2.512, 11.769], [7.773, 0.113, 8.077], [3.73, 1.139, 9.578], [8.379, 9.39, 5.907], [3.24, 6.425, 13.134], [7.14, 9.61, 6.964], [4.124, 10.233, 6.713], [3.674, 7.267, 7.485], [2.418, 1.267, 12.746], [10.28, 2.947, 6.313], [7.361, 9.22, 11.09], [5.449, 7.542, 15.586], [10.302, 9.24, 11.718], [6.533, 1.733, 10.349], [4.346, 6.927, 16.602], [0.056, 8.493, 7.37], [9.87, 8.713, 5.917], [2.49, 10.37, 11.932], [9.905, 9.872, 13.138], [0.384, 7.736, 12.037], [3.041, 3.852, 12.444], [6.708, 6.569, 15.465], [8.394, 9.511, 15.205], [9.252, 5.818, 6.366], [8.962, 2.128, 6.851], [4.522, 7.952, 11.458], [7.698, 2.599, 13.056], [9.746, 4.379, 5.722], [3.961, 7.389, 9.08], [6.796, 8.162, 7.627], [7.65, 5.815, 6.772], [4.055, 0.388, 8.207], [0.745, 3.134, 7.629], [8.998, 9.205, 10.745], [5.187, 6.749, 23.246], [8.585, 4.159, 20.098], [5.552, 2.597, 15.702], [8.647, 5.838, 18.914], [5.186, 2.865, 24.72], [7.074, 7.951, 20.478], [3.437, 4.161, 24.35], [5.033, 0.674, 19.284], [1.687, 2.865, 24.722], [6.938, 9.412, 24.347], [10.437, 0.382, 22.961], [6.937, 2.911, 22.765], [6.902, 1.789, 19.209], [5.189, 8.117, 24.718], [5.187, 0.057, 24.772], [4.208, 3.491, 16.816], [3.435, 2.91, 22.765], [1.668, 5.538, 19.605], [3.437, 9.411, 24.347], [8.69, 6.794, 21.133], [6.935, 4.161, 24.35], [0.104, 2.922, 20.64], [5.095, 1.656, 21.111], [1.704, 4.359, 21.17], [3.437, 0.383, 22.958], [6.963, 3.403, 14.293], [8.685, 6.747, 23.248], [10.44, 8.162, 22.761], [1.642, 7.212, 21.099], [8.662, 1.775, 21.144], [10.437, 9.409, 24.349], [1.724, 1.825, 21.143], [3.438, 5.634, 22.961], [8.61, 8.008, 18.943], [3.452, 1.848, 19.044], [1.686, 6.747, 23.245], [0.031, 6.562, 19.201], [3.121, 4.352, 18.926], [8.901, 5.939, 16.954], [8.687, 8.116, 24.719], [8.686, 0.058, 24.777], [6.941, 3.158, 20.683], [9.671, 3.721, 15.338], [0.792, 8.2, 16.617], [10.438, 2.909, 22.768], [8.306, 0.37, 19.665], [10.218, 8.106, 20.556], [3.428, 3.089, 20.642], [3.808, 9.559, 19.354], [5.188, 1.498, 23.247], [3.438, 8.16, 22.763], [1.687, 5.307, 24.773], [5.186, 5.307, 24.774], [7.885, 4.972, 15.519], [1.687, 1.497, 23.249], [8.688, 2.866, 24.722], [5.492, 0.845, 17.219], [3.122, 6.932, 19.018], [8.683, 5.307, 24.776], [6.936, 5.633, 22.96], [6.695, 4.035, 16.818], [6.94, 8.162, 22.762], [1.686, 8.116, 24.716], [6.939, 0.385, 22.96], [1.688, 0.056, 24.775], [3.48, 8.095, 20.607], [10.436, 4.161, 24.352], [5.194, 7.278, 21.088], [5.279, 4.123, 20.252], [6.714, 6.356, 19.126], [8.689, 1.498, 23.251], [10.435, 5.633, 22.962], [9.238, 8.27, 16.673], [5.756, 0.591, 14.9], [0.606, 3.837, 18.888], [0.357, 0.147, 18.442], [1.429, 2.83, 14.451], [5.977, 8.963, 16.37], [3.734, 9.98, 16.072], [1.399, 4.675, 16.059], [8.794, 9.488, 20.991], [0.856, 9.449, 19.306], [4.08, 2.565, 14.408], [9.436, 10.278, 17.89], [9.552, 4.949, 12.764], [9.917, 5.493, 11.383], [6.535, 9.755, 19.716], [5.212, 10.29, 16.06], [2.228, 2.91, 17.44], [4.986, 5.212, 18.064], [8.589, 5.74, 13.601], [1.375, 0.666, 17.478], [0.601, 4.061, 14.95], [10.322, 1.25, 19.41], [2.682, 8.454, 17.274], [9.04, 3.506, 12.577]]}, "structure_after_r2SCAN": {"cell_angstrom": [10.5, 10.5, 30.0], "elements": "O O O O O O Si O O O O O Si Si O O Si O O Si O O Si Si O O O Si O Si Si O O O O O Si O O O Si O O Si Si Si O Si Si Si Si Si O O Si Si O O O O O Si O O Si O O O O O O O Hf O Hf Hf O Hf Hf Hf O Hf O O O O O O O Hf Hf O Hf Hf O O O O Hf O O O Hf O O O O Hf O O O O O Hf O O O Hf Hf Hf O Hf O O O Hf Hf O O O O O O O O O O Hf Hf O O O Hf O Gd O O P O O O O O O O O P O O P Gd Gd O O P O Gd O", "tags": "110111010000111101000011111101010110011010100010111110011111100110000001211121212222122121212111212211212112111221112111122221221122122221211122111111111111111111111111", "positions_angstrom": [[0.369, 4.995, 13.569], [1.012, 10.147, 11.246], [5.738, 10.232, 6.336], [1.93, 5.692, 11.056], [0.672, 7.332, 9.564], [3.546, 0.098, 10.794], [6.43, 6.566, 7.564], [6.618, 7.946, 10.509], [1.25, 0.537, 7.449], [0.655, 1.933, 5.329], [3.642, 8.702, 6.774], [6.142, 5.999, 9.086], [2.736, 2.686, 13.468], [5.197, 6.96, 10.186], [10.048, 1.386, 9.154], [2.827, 9.2, 12.975], [0.728, 7.141, 7.965], [2.289, 1.94, 9.444], [9.621, 7.134, 5.418], [8.644, 1.46, 8.303], [10.139, 5.967, 7.722], [3.02, 0.403, 5.656], [3.287, 5.388, 11.892], [8.336, 10.166, 13.743], [4.881, 8.154, 14.166], [8.204, 1.297, 13.6], [6.708, 0.167, 10.596], [0.649, 6.616, 10.976], [0.461, 9.756, 5.223], [3.87, 7.945, 12.889], [0.999, 1.764, 8.486], [4.626, 5.544, 11.022], [2.16, 6.698, 7.313], [7.286, 9.393, 12.765], [4.988, 2.085, 9.913], [4.944, 6.432, 6.85], [1.363, 0.512, 5.832], [7.614, 2.299, 9.276], [6.722, 2.548, 11.767], [7.773, 0.113, 8.077], [3.718, 1.14, 9.571], [8.379, 9.39, 5.907], [3.247, 6.442, 13.162], [7.14, 9.61, 6.964], [4.124, 10.233, 6.713], [3.674, 7.267, 7.485], [2.39, 1.288, 12.805], [10.28, 2.947, 6.313], [7.319, 9.244, 11.117], [5.418, 7.678, 15.584], [10.266, 9.259, 11.775], [6.517, 1.755, 10.343], [4.288, 7.067, 16.58], [0.056, 8.493, 7.37], [9.87, 8.713, 5.917], [2.452, 10.406, 11.952], [9.844, 9.847, 13.214], [0.377, 7.763, 12.064], [2.989, 3.882, 12.446], [6.726, 6.749, 15.549], [8.258, 9.691, 15.25], [9.252, 5.818, 6.366], [8.962, 2.128, 6.851], [4.471, 7.955, 11.44], [7.648, 2.673, 13.048], [9.746, 4.379, 5.722], [3.961, 7.389, 9.08], [6.796, 8.162, 7.627], [7.65, 5.815, 6.772], [4.055, 0.388, 8.207], [0.745, 3.134, 7.629], [8.96, 9.211, 10.812], [5.058, 6.938, 23.241], [8.464, 4.304, 20.129], [5.478, 2.735, 15.698], [8.533, 5.966, 18.929], [5.057, 3.054, 24.714], [6.956, 8.105, 20.461], [3.307, 4.35, 24.344], [4.932, 0.822, 19.3], [1.558, 3.054, 24.716], [6.808, 9.601, 24.342], [10.308, 0.571, 22.956], [6.807, 3.1, 22.76], [6.784, 1.948, 19.218], [5.06, 8.306, 24.712], [5.057, 0.246, 24.766], [4.149, 3.583, 16.867], [3.305, 3.099, 22.759], [1.56, 5.68, 19.605], [3.307, 9.6, 24.342], [8.549, 6.966, 21.161], [6.805, 4.35, 24.344], [-0.018, 3.078, 20.635], [4.99, 1.81, 21.124], [1.59, 4.522, 21.17], [3.307, 0.572, 22.952], [6.917, 3.487, 14.295], [8.555, 6.936, 23.242], [10.311, 8.35, 22.756], [1.525, 7.359, 21.11], [8.533, 1.927, 21.152], [10.308, 9.598, 24.343], [1.596, 1.991, 21.155], [3.308, 5.822, 22.955], [8.494, 8.111, 18.96], [3.355, 1.99, 19.082], [1.557, 6.936, 23.24], [-0.109, 6.666, 19.277], [3.006, 4.486, 18.938], [8.833, 5.986, 16.99], [8.558, 8.305, 24.713], [8.557, 0.247, 24.771], [6.82, 3.308, 20.688], [9.606, 3.826, 15.344], [0.677, 8.336, 16.676], [10.308, 3.098, 22.762], [8.191, 0.535, 19.672], [10.092, 8.239, 20.573], [3.318, 3.25, 20.639], [3.71, 9.718, 19.403], [5.058, 1.687, 23.241], [3.308, 8.349, 22.757], [1.557, 5.496, 24.767], [5.057, 5.496, 24.769], [7.83, 5.08, 15.516], [1.557, 1.686, 23.244], [8.559, 3.055, 24.717], [5.364, 0.968, 17.252], [3.012, 7.081, 19.023], [8.554, 5.496, 24.77], [6.806, 5.822, 22.954], [6.605, 4.176, 16.782], [6.811, 8.351, 22.756], [1.557, 8.304, 24.711], [6.81, 0.574, 22.954], [1.558, 0.245, 24.769], [3.355, 8.237, 20.604], [10.306, 4.35, 24.346], [5.072, 7.457, 21.097], [5.154, 4.276, 20.316], [6.612, 6.493, 19.158], [8.559, 1.687, 23.245], [10.305, 5.822, 22.956], [9.099, 8.375, 16.664], [5.742, 0.753, 14.944], [0.497, 3.972, 18.906], [0.242, 0.264, 18.494], [1.343, 2.913, 14.452], [5.876, 9.114, 16.387], [3.66, 10.151, 16.005], [1.332, 4.793, 16.016], [8.676, 9.633, 20.962], [0.73, 9.586, 19.385], [3.976, 2.668, 14.471], [9.331, 10.403, 17.94], [9.482, 5.034, 12.751], [9.857, 5.566, 11.38], [6.435, 9.917, 19.715], [5.138, 10.443, 16.062], [2.129, 3.011, 17.407], [4.882, 5.375, 18.048], [8.53, 5.819, 13.611], [1.289, 0.742, 17.545], [0.529, 4.156, 14.926], [10.212, 1.397, 19.427], [2.598, 8.631, 17.253], [8.975, 3.598, 12.582]]}, "run_times": ["melt and quench of 2 cells with the learned potential PET-MAD, 64 runs (168 atoms): 2,026 to 5,715 s each on 4 vCPUs (AMD EPYC, Intel Xeon).", "r²SCAN relaxation in VASP, 127 runs (168 atoms): 1,042 to 12,945 s each on 16 vCPUs (AMD EPYC, Intel Xeon).", "HSE06 single point in VASP, 4 runs (168 atoms): 2,112 to 3,821 s each on 16 vCPUs (AMD EPYC)."]}